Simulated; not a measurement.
{"property": "binding energies and charge levels of a defect pair", "host": "β-Ga₂O₃", "formula": "Ga2O3", "space_group": "C2/m", "defect": "N on a site of O next to N on a site of O", "symbol": "N_O–N_O", "method": "The defects' values and the gaps are calculated by DFT, and not measured. The main ones are the hybrid HSE06's, with PBE0's and r²SCAN's beside them where those were obtained. The program is the DFT code, a plane-wave PAW code, at 420 eV, with one mean-value k-point in each supercell. In every functional the cell is held at r²SCAN's lattice, and the host's sites and the distances between them are r²SCAN's. At each charge r²SCAN relaxed many starts in the small cell (sites, bonds made or broken, spins and random moves), and the best of those in the main cell. HSE06 then relaxed the best few at the charges that might be stable, with further starts where a carrier might settle on one atom. PBE0, whose gap is wider, relaxed HSE06's lowest states again. Charged cells have Kumagai and Oba's correction (Phys. Rev. B 89, 195205), by our own code, with the static permittivity. Band edges are the perfect crystal's in the same functional, a hybrid's from a coarse mesh plus r²SCAN's change to a fine one, and they aren't shifted to the measured gap. As a check of the size, r²SCAN's lowest structures were relaxed again in the large cell. There is no spin–orbit coupling, dispersion term or vibrational energy. Each run's spin is collinear and fixed. Open shells with no net spin were tried only on dangling bonds in a covalent crystal, or where some moments had turned over by themselves. Holes on separate anions were mostly tried only with parallel spins, so their net spin is undecided.", "known_error": "Against 60 measured levels of pairs, most of them in Si and none a deep one in an oxide, this method's HSE06 missed by 0.09 eV on average and by at most 0.42, so close levels or spins may be in the wrong order, and 14 of the 60 came out metastable or at or beyond a band's edge. Against 18 measured binding energies HSE06 missed by 0.21 eV on average and by at most 0.74, nearly always binding too strongly. Other functionals' values weren't checked against measurements. Levels in wide-gap oxides and nitrides are probably less sure, since they move with the share of exact exchange. The large cell moved about 95% of r²SCAN's levels and bindings by 0.09 eV or less, though it tends to move a layered host's further. Searching 61 defects again, with three times the random moves, found a lower state in HSE06 for 5 of them, by 0.2 to 0.5 eV, and at 7 of 183 stable charges.", "definitions": "The two parts are nearest neighbours of their kinds of site, and an interstitial lies beside its partner or on an atom beside it. A binding energy is the separate parts' energy less the pair's, so it's positive where they attract. At a fixed charge the parts share it in the cheapest way that their counted states allow, which may leave a hole (h⁺) or an electron (e⁻) to the crystal. At a given Fermi level each has its own stable charge, and electrons come and go at that level. A neutral defect is the lowest of its neutral state and its charged ones with their carriers given to the crystal, at the band's edge or self-trapped. Each charge has the lowest sites, shape and spin that were found for it, so a level may join states on unlike sites. Levels are thermodynamic. Stable charges, structures and unlabelled values are HSE06's. A level at or just beyond an edge is of a localised state, and may lie inside the real gap, above all where HSE06's is too narrow. Another functional's values are for the same charges, from its own valence band, and may lie outside its own gap. They're left out where no such state was obtained in it, or its lowest isn't counted. A state isn't counted if a carrier has over 30% of its weight spread on the far half of the atoms, so shallow, hydrogen-like levels are missing, and such a donor or acceptor shows as charged across the gap. Nor is one in which the host breaks down at an extreme charge, by joining its anions with more holes than the parts bring or by further atoms leaving their sites, though most that have a milder charge's shape do count, as do most pairs with v_O at +2. Such states weren't searched in full. A state's energy is its cell's less the perfect cell's, with its electrons exchanged at the valence band's top and no reservoir for its atoms. Its nearest atoms are in Å from its middle. An atom's moment is the spin in its share of the cell, which can be a neighbour's dangling bond's. A small v is a vacancy.", "notes_with_values_in_HSE06_unless_they_name_another_method": ["Some of these results are doubtful; see the notes after them."], "band_gap_eV": {"HSE06": 4.18, "PBE0": 4.9, "r2SCAN": 3.03}, "binding_energies": {"at_fixed_charge": [{"reaction": "N_O(+1) + N_O(+2) → N_O–N_O(+3)", "binding_eV": {"HSE06": 2.79, "PBE0": 2.8, "r2SCAN": 2.87, "r2SCAN_in_the_large_cell": 2.86}}, {"reaction": "N_O(+1) + N_O(+1) → N_O–N_O(+2)", "binding_eV": {"HSE06": 2.47, "PBE0": 2.47, "r2SCAN": 2.48, "r2SCAN_in_the_large_cell": 2.46}}, {"reaction": "N_O(0) + N_O(0) → N_O–N_O(0)", "binding_eV": {"HSE06": 1.93, "PBE0": 1.92, "r2SCAN": 1.6, "r2SCAN_in_the_large_cell": 1.62}}, {"reaction": "N_O(-1) + N_O(-1) → N_O–N_O(-2)", "binding_eV": {"HSE06": -0.45, "PBE0": -0.45, "r2SCAN": -0.44, "r2SCAN_in_the_large_cell": -0.45}}], "by_fermi_level_in_HSE06": [{"fermi_level": "the host's own trapped hole's", "reaction": "N_O(+4) + N_O(+4) + 5 e⁻ → N_O–N_O(+3)", "binding_eV": {"HSE06": -1.12}}, {"fermi_level": "mid-gap", "reaction": "N_O(0) + N_O(0) → N_O–N_O(0)", "binding_eV": {"HSE06": 1.93}}, {"fermi_level": "the conduction band's bottom", "reaction": "N_O(-1) + N_O(-1) → N_O–N_O(-2)", "binding_eV": {"HSE06": -0.45}}], "between_neutral_defects_in_HSE06": {"binding_eV": {"HSE06": 1.93}, "with_their_carriers_in_the_crystal": []}, "further_apart_in_r2SCAN": {"charge": -2, "about": "Some pairings beyond nearest neighbours, on the nearest pair's kinds of site, each relaxed once at its spin, with no search. A negative energy means that it's bound more strongly.", "pairings": [{"sites_apart_Å": 4.14, "energy_above_the_nearest_pair_eV": {"r2SCAN": -0.16}}]}}, "stable_charges_in_HSE06": [3, 2, 0, -2], "charge_transition_levels": [{"transition": "(+3/+2)", "above_valence_band_eV": {"HSE06": 1.55, "PBE0": 1.94, "r2SCAN": 0.7, "r2SCAN_in_the_large_cell": 0.72}, "below_conduction_band_in_HSE06_eV": 2.64}, {"transition": "(+2/0)", "above_valence_band_eV": {"HSE06": 1.87, "PBE0": 2.26, "r2SCAN": 0.99, "r2SCAN_in_the_large_cell": 0.98}, "below_conduction_band_in_HSE06_eV": 2.31}, {"transition": "(0/-2)", "above_valence_band_eV": {"HSE06": 3.67, "PBE0": 4.05, "r2SCAN": 2.74, "r2SCAN_in_the_large_cell": 2.76}, "below_conduction_band_in_HSE06_eV": 0.52}], "levels_of_metastable_charges_between": [{"transition": "(+2/+1)", "above_valence_band_eV": {"HSE06": 2.48, "r2SCAN": 1.5}, "below_conduction_band_in_HSE06_eV": 1.71}, {"transition": "(+1/0)", "above_valence_band_eV": {"HSE06": 1.27, "r2SCAN": 0.47}, "below_conduction_band_in_HSE06_eV": 2.91}, {"transition": "(-1/-2)", "above_valence_band_eV": {"HSE06": 3.04, "r2SCAN": 2.34}, "below_conduction_band_in_HSE06_eV": 1.14}], "parts_alone": {"N_O": {"stable_charges_in_HSE06": [4, 2, 1, 0, -1], "charge_transition_levels": [{"transition": "(+4/+2)", "above_valence_band_eV": {"HSE06": 0.97, "PBE0": 1.35, "r2SCAN": 0.0, "r2SCAN_in_the_large_cell": 0.0}, "below_conduction_band_in_HSE06_eV": 3.21}, {"transition": "(+2/+1)", "above_valence_band_eV": {"HSE06": 1.22, "PBE0": 1.61, "r2SCAN": 0.31, "r2SCAN_in_the_large_cell": 0.31}, "below_conduction_band_in_HSE06_eV": 2.96}, {"transition": "(+1/0)", "above_valence_band_eV": {"HSE06": 1.61, "PBE0": 1.99, "r2SCAN": 0.55, "r2SCAN_in_the_large_cell": 0.57}, "below_conduction_band_in_HSE06_eV": 2.58}, {"transition": "(0/-1)", "above_valence_band_eV": {"HSE06": 2.48, "PBE0": 2.87, "r2SCAN": 1.72, "r2SCAN_in_the_large_cell": 1.73}, "below_conduction_band_in_HSE06_eV": 1.71}], "levels_of_metastable_charges_between": [{"transition": "(+4/+3)", "above_valence_band_eV": {"HSE06": 1.07, "PBE0": 1.46, "r2SCAN": 0.09, "r2SCAN_in_the_large_cell": 0.08}, "below_conduction_band_in_HSE06_eV": 3.11}, {"transition": "(+3/+2)", "above_valence_band_eV": {"HSE06": 0.87, "PBE0": 1.25, "r2SCAN": -0.08, "r2SCAN_in_the_large_cell": -0.08}, "below_conduction_band_in_HSE06_eV": 3.31}]}}, "states": [{"method": "HSE06", "charge": 3, "stable_for_fermi_levels_eV": [0.0, 1.55], "net_spin_μB": 1, "structure": "One N lies between the sites, with 1 N at 1.16 Å, 2 Ga at 2.14 to 2.46 Å and 1 O at 2.65 Å. One N lies between the sites, with 1 N at 1.16 Å, 2 Ga at 2.14 to 2.46 Å and 1 O at 2.65 Å. A 3-fold site of O is empty, 1.01 Å from the N and 2.11 Å from the N. A 3-fold site of O is empty, 2.11 Å from the N and 1.01 Å from the N. The two empty sites are 3.10 Å apart. Those two atoms are 1.16 Å apart. Its largest moments, in μB, are 0.36 on N and 0.36 on N.", "energy_eV": {"HSE06": 363.325}, "of_which_Kumagai_Oba_correction_eV": 1.326, "nearest_atoms": ["N -0.54 0.20 0.10", "N 0.54 -0.20 -0.10", "Ga 1.76 -0.74 1.56", "Ga -1.76 0.74 -1.56", "Ga 1.62 -2.45 -1.99", "Ga -1.62 2.45 1.99", "Ga -1.64 -0.93 1.99", "Ga 1.64 0.93 -1.99", "O -1.75 0.75 3.09", "O 1.75 -0.75 -3.10", "O 1.22 2.30 -0.68", "O -1.22 -2.30 0.68"], "next_state_found": {"method": "HSE06", "higher_by_eV": {"HSE06": 1.5}, "net_spin_μB": 1, "structure": "One N lies 0.87 Å from a 3-fold site of O, with 1 N at 1.15 Å, 2 Ga at 2.13 to 2.34 Å and 3 O at 2.53 to 2.72 Å. One N lies 0.86 Å from a 3-fold site of O, with 1 N at 1.15 Å, 2 Ga at 2.13 to 2.34 Å and 3 O at 2.53 to 2.71 Å. Those two atoms are 1.15 Å apart. Of the host's other atoms, these have drawn together: Ga–O from 3.29 to 2.09 Å and Ga–O from 3.29 to 2.09 Å. Its largest moments, in μB, are 0.35 on N and 0.35 on N."}}, {"method": "HSE06", "charge": 2, "stable_for_fermi_levels_eV": [1.55, 1.87], "net_spin_μB": 0, "structure": "One N lies between the sites, with 1 N at 1.23 Å and 2 Ga at 1.99 to 2.19 Å. One N lies between the sites, with 1 N at 1.23 Å and 2 Ga at 1.99 to 2.19 Å. Those two atoms are 1.23 Å apart.", "energy_eV": {"HSE06": 364.873}, "of_which_Kumagai_Oba_correction_eV": 0.599, "nearest_atoms": ["N -0.58 0.14 0.14", "N 0.58 -0.14 -0.14", "Ga 1.70 -0.72 1.40", "Ga -1.70 0.72 -1.40", "Ga -1.52 -0.88 1.84", "Ga 1.52 0.88 -1.84", "O -1.19 -2.36 0.63", "O 1.19 2.36 -0.63"]}, {"method": "HSE06", "charge": 1, "stable_for_fermi_levels_eV": null, "net_spin_μB": 1, "structure": "One N lies 0.73 Å from a 3-fold site of O, with 1 N at 1.37 Å and 3 Ga at 1.97 to 2.30 Å. One N lies 0.73 Å from a 3-fold site of O, with 1 N at 1.37 Å and 3 Ga at 1.97 to 2.30 Å. Those two atoms are 1.37 Å apart. Its largest moments, in μB, are 0.38 on N and 0.38 on N.", "energy_eV": {"HSE06": 367.35}, "of_which_Kumagai_Oba_correction_eV": 0.162}, {"method": "HSE06", "charge": 0, "stable_for_fermi_levels_eV": [1.87, 3.67], "net_spin_μB": 0, "structure": "One N lies 0.65 Å from a 3-fold site of O, with 1 N at 1.52 Å and 3 Ga at 1.94 to 2.03 Å. One N lies 0.65 Å from a 3-fold site of O, with 1 N at 1.52 Å and 3 Ga at 1.94 to 2.03 Å. Those two atoms are 1.52 Å apart.", "energy_eV": {"HSE06": 368.622}, "of_which_Kumagai_Oba_correction_eV": 0, "nearest_atoms": ["N 0.18 0.00 -0.74", "N -0.18 0.00 0.74", "Ga -0.68 1.52 -1.58", "Ga 0.68 -1.52 1.58", "Ga -0.68 -1.52 -1.58", "Ga 0.68 1.52 1.58", "Ga -2.20 0.00 0.97", "Ga 2.20 0.00 -0.97"]}, {"method": "HSE06", "charge": -1, "stable_for_fermi_levels_eV": null, "net_spin_μB": 1, "structure": "One N lies on a 3-fold site of O, with 3 Ga at 1.85 to 1.90 Å. One N lies on a 3-fold site of O, with 3 Ga at 1.85 to 1.90 Å. Those two atoms are 2.44 Å apart. Its largest moments, in μB, are 0.48 on N and 0.48 on N.", "energy_eV": {"HSE06": 372.912}, "of_which_Kumagai_Oba_correction_eV": 0.145}, {"method": "HSE06", "charge": -2, "stable_for_fermi_levels_eV": [3.67, 4.18], "net_spin_μB": 0, "structure": "One N lies on a 4-fold site of O, with 4 Ga at 1.84 to 1.99 Å. One N lies on a 4-fold site of O, with 4 Ga at 1.84 to 1.99 Å. Those two atoms are 3.10 Å apart.", "energy_eV": {"HSE06": 375.955}, "of_which_Kumagai_Oba_correction_eV": 0.581, "nearest_atoms": ["N 0.00 -1.55 0.00", "N 0.00 1.55 0.00", "Ga 1.33 -1.51 -1.27", "Ga 1.34 1.52 -1.27", "Ga -1.80 -1.51 -0.71", "Ga -1.79 1.52 -0.72", "Ga -0.13 2.96 1.34", "Ga -0.14 -2.96 1.34", "Ga -0.12 0.00 1.25", "O -0.52 -1.50 2.58", "O -0.52 1.50 2.58", "O -2.08 3.13 0.70", "O -2.08 -3.13 0.71"], "next_state_found": {"method": "HSE06", "higher_by_eV": {"HSE06": 0.25}, "net_spin_μB": 0, "structure": "One N lies on a 4-fold site of O, with 4 Ga at 1.83 to 2.00 Å. One N lies on a 4-fold site of O, with 4 Ga at 1.83 to 2.00 Å. Those two atoms are 2.72 Å apart."}}], "search": {"charges_tried": [-4, -3, -2, -1, 0, 1, 2, 3, 4, 5, 6], "r2SCAN_relaxations_in_the_small_cell": 612, "r2SCAN_relaxations_in_the_main_cell": 53, "HSE06_relaxations": 25}, "host_crystal": {"lattice": "relaxed in r²SCAN", "primitive_cell_Å": ["0.0000 3.0389 0.0000", "-1.3883 0.0000 5.6397", "6.1273 -1.5195 0.0024"], "atoms_Å": ["Ga 0.7000 0.0000 1.6630", "Ga 4.0390 1.5195 3.9792", "Ga 3.9246 0.0000 1.0480", "Ga 0.8144 1.5195 4.5941", "O 1.1667 0.0000 3.4363", "O 3.5723 1.5195 2.2059", "O 2.0360 0.0000 0.3591", "O 2.7030 1.5195 5.2830", "O 5.0319 0.0000 4.2674", "O -0.2929 1.5195 1.3748"], "static_permittivity_in_r2SCAN_xx_yy_zz": [10.2, 10.4, 12.2], "supercells": {"small": {"atoms": 80, "nearest_image_Å": 9.5}, "main": {"atoms": 170, "nearest_image_Å": 12.6, "matrix": [[-2, -2, -1], [-4, 1, 0], [1, -1, -2]], "k_point": [0.23, -0.188, -0.083]}, "large": {"atoms": 340, "nearest_image_Å": 16.3}}}, "notes_on_the_results": {"notes_with_values_in_HSE06_unless_they_name_another_method": ["N_O–N_O(+4) has a state in which atoms of the host have joined or left their sites, which isn't counted, whether the host or a guest holds the further holes. It would lie under the less positive charges for a Fermi level below 1.76 eV.", "N_O(+5) has a state in which atoms of the host have joined or left their sites, which isn't counted, whether the host or a guest holds the further holes. It would lie under the less positive charges for a Fermi level below 1.03 eV.", "In HSE06 the host traps a hole by itself, 0.24 eV from the band's edge, so a further one that a defect holds no more than 0.05 eV deeper isn't counted."]}, "run_times": ["search of many r²SCAN relaxations, four at a time, in the small cell, 12 runs (80 atoms): 555 to 2,610 s each on 16 vCPUs (AMD EPYC).", "r²SCAN relaxation, in the main cell, 55 runs: 52 to 416 s each on 8 vCPUs (AMD EPYC, Intel Xeon).", "HSE06 band edges, in the primitive cell (10 atoms): 16 s on 32 vCPUs (AMD EPYC).", "r²SCAN band edges, in the primitive cell, 2 runs (10 atoms): 4 to 44 s each on 32 vCPUs (AMD EPYC).", "HSE06 relaxation, in the main cell, 26 runs: 6 to 29 s each on one H100.", "r²SCAN relaxation, in the large cell: 58 s on 32 vCPUs (AMD EPYC).", "r²SCAN relaxation, in the large cell, 5 runs: 6 to 10 s each on one H100.", "PBE0 relaxation, in the main cell, 6 runs: 6 to 9 s each on one H100.", "PBE0 band edges, in the primitive cell (10 atoms): 13 s on 32 vCPUs (AMD EPYC)."]}